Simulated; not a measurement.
{"formula": "AgCu2TaSe4", "space_group": "P-42m", "property": "point defect", "of": {"defect": "interstitial H"}, "method": {"name": "r²SCAN+rVV10 supercell at one k-point, searched from several starting structures in PBEsol, corrected for its size, and set against HSE06's band edges", "program": "VASP 6.6.1, with our DFT code for the band edges and the permittivity, and pydefect 0.10.1 for the correction", "known_error": "Hydrogen's levels were 0.07 eV from measured ones on average in eight semiconductors; formation energies were 0.5 eV off for Schottky and Frenkel pairs, nearly all in halides, and a like calculation of neutral oxygen vacancies was 0.8 eV off."}, "notes": ["Charges from +1 to −1 were calculated, in a supercell of 48 atoms whose images lie 10.0 Å apart. There, at one mean-value k-point, away from Γ, VASP relaxed eleven defect structures with PBEsol, and then, with r²SCAN+rVV10, the best at each charge that the defect held. A relaxation stops, often at its first step in the second functional, once it is predicted to gain under 4 meV more in the first or 8 meV in the second, and that gain is counted. One that runs out of steps may have up to 50 meV left. The size correction (after Kumagai and Oba) uses a static permittivity of 6.1 to 6.7 by axis.", "H₂ is taken as no richer than at 1000 K and 1 bar, and all else is at 0 K.", "Only its likeliest places were calculated, so a lower one may have been missed. Only the nearest neighbours are listed, so longer bonds may be left out.", "The remaining notes are on the crystal's structure and ground state.", "r²SCAN+rVV10 puts Cu's and Ag's filled d levels too high, so such a compound's gap is typically 0.6 to 1.1 eV too narrow, and can close."], "caution": "Some of these results are doubtful; see the notes after them.", "values": {"host_band_gap_eV": 2.31, "stable_charges": [1, 0, -1], "transition_levels": [{"charges": "+1/0", "above_valence_band_eV": 0.82, "below_conduction_band_eV": 1.49}, {"charges": "0/-1", "above_valence_band_eV": 1.28, "below_conduction_band_eV": 1.03}], "formation_energy_with_fermi_level_at_valence_band_top_eV": {"+1": 1.23, "0": 2.05, "-1": 3.33}, "formation_energy_with_fermi_level_in_mid_gap_eV": 2.05, "growth_for_these_energies": {"favours_the_defect": "most", "chemical_potentials_from_elements_at_0_K_eV": {"H": -0.71}, "in_equilibrium_with": ["H₂ gas at 1000 K and 1 bar"]}, "unpaired_electrons": {"+1": 0, "0": 1, "-1": 0}, "capture_of_a_carrier": {"charge_before": -1, "captures": "hole", "zero_phonon_line_eV": 1.28, "relaxation_energy_eV": 0.24, "mean_phonon_energy_meV": null, "huang_rhys_factor": null, "classical_barrier_to_nonradiative_capture_eV": null, "emission_peak_if_radiative_eV": 1.05, "emission_width_at_300_K_eV": 0.27}}, "structure": {"cell": {"a": 5.651, "c": 6.056}, "sites": [["Ag", "1a", 0, 0, 0], ["Cu", "2f", 0.5, 0, 0.5], ["Ta", "1c", 0, 0, 0.5], ["Se", "4n", 0.2555, 0.2555, 0.2748]], "relaxed_in": "r²SCAN+rVV10", "starting_structure": "a calculated one, made by putting other elements into a structure from the Materials Project or the Crystallography Open Database and relaxing it with the learned potential PET-OMat"}, "ground_state": {"method": "r²SCAN+rVV10", "program": "our DFT code", "energy_above_hull_meV_per_atom": 0, "magnetic_order": "none"}, "notes_on_the_results": {"notes": ["Aligned by the mean electrostatic potential, HSE06's valence-band top lies 0.43 eV below r²SCAN+rVV10's, and its conduction-band bottom 0.21 eV above r²SCAN+rVV10's, whose gap is 1.68 eV with the supercell's settings. These values leave out spin–orbit coupling, which narrows the ground state's gap by 0.03 eV. Unless it is said below, a deep level stays put while those edges move, so its depth changes by that edge's shift.", "At a charge of +1, it has 1 Se at 1.60 Å and 1 Cu at 1.68 Å. At a charge of 0, with one unpaired electron and 59% of the atoms' spin on one Cu, two Se and one H, it has 1 Cu at 1.68 Å and 1 Ta at 1.93 Å. At a charge of −1, it has 1 Ta at 1.81 Å.", "At a charge of −1 the defect can capture a hole from the valence-band top, which frees 1.28 eV. The atoms then rearrange, by 7.8 amu^½ Å in mass-weighted distance, and give 0.24 eV to phonons, so the emission peaks at 1.05 eV. An atom moves by 1.5 Å or more, so that distance is too long if a like site lies nearer. By the forces that set off that motion, the phonons' mean energy is 19 meV, and so the Huang–Rhys factor is 12. That makes the band 0.16 eV wide at half its height in the cold, and 0.27 eV at 300 K. The two states' parabolas cross 1.2 eV up, which is the classical barrier to capture without light. Any error in HSE06's gap passes into these energies. One pair of parabolas doesn't describe so long a move, so the phonons' energy, the Huang–Rhys factor and the barrier can't be trusted. In our tests in GaN, this method's emission peaks were 0.15 to 0.9 eV too low."]}, "run_times": {"this_property": ["Our DFT code, r²SCAN single point, 2 runs (8 atoms): 6 s (48 k-points) and 15 s (192 k-points) on 4 vCPUs (AMD EPYC).", "Our DFT code, r²SCAN single point with band energies, 2 runs (8 atoms, 48 k-points): 6 s (bands at 13 k-points) and 16 s (bands at 41 k-points) on 4 vCPUs (AMD EPYC).", "Our DFT code, HSE06 single point with band energies (8 atoms, 54 k-points, bands at 8 k-points): 92 s on 16 vCPUs (Intel Xeon).", "Our DFT code, r²SCAN single point with band energies (8 atoms, 5×5×5 k-mesh, bands at 4 k-points): 7 s on 4 vCPUs (AMD EPYC).", "Our DFT code, r²SCAN DFPT Γ-point phonons, permittivity and Born charges with their ground state (8 atoms, 5×5×5 k-mesh, further k-points of its own for the field's response): 52 s on 16 vCPUs (Intel Xeon).", "pydefect, finite-size charge corrections, 12 runs: 2 to 3 s each on 4 vCPUs (AMD EPYC), summing to 26 s.", "Its runs, timed or not, include those on the perfect crystal, and any on an element, but not those behind its hull of competing phases."]}}